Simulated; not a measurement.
{"formula": "Tl2CeCu2S4", "space_group": "C2/m", "property": "orbital make-up of the electronic states", "method": {"name": "r²SCAN, with Löwdin's projections of the states", "program": "our DFT code", "known_error": "In our tests on 61 crystals, our DFT code and VASP agreed within 0.05 eV on a centre and 1 point on a share nine times in ten, but another choice of orbitals often changes a share by 10 to 60% of itself, and typically moves a centre by 0.1 eV, or by 0.3 for an early metal's d and 0.7 for a metal's p."}, "notes": ["Our DFT code projects the states on free atoms' orbitals, made orthogonal by Löwdin's method, and our own script averages over energy, so counts and shares are approximate.", "A shell's centre is the mean energy of the middle 80% of its filled states, over all its element's atoms, and its marks are the means around their 10% and 90% points. Its count includes its share of the bonds, so a formally empty shell has one too.", "Energies are from the valence-band top, and states are counted down to −12 eV, or −17 for Tl 6s, Tl 6p, Ce 5d and S 3p. A shell may have gaps between its marks, so its centre is a mean and needn't be a level. Weight in a distant band can pull a mark far out, and the centre too.", "The shares of the highest filled and the lowest empty state are means over any states that are degenerate with them. Those within 0.3 eV can differ, since a flatter band nearby can outweigh that state.", "The rest of the states lies in shells that aren't named, such as most elements' outer s, or in no orbital, as between the atoms. Most metals' empty p shells aren't projected on, so their neighbours' counts and shares take in part of that weight.", "The d shell of Ce is wide enough to take in part of the neighbours' states, so its weight in the filled states can be too high.", "These states are calculated without spin–orbit coupling, which would split Ce 4f and Tl 6p.", "The remaining notes are on the crystal's structure and ground state.", "r²SCAN leaves the 4f electron of trivalent Ce at the Fermi level, which can make an insulator a metal. A partly filled 4f shell has several states in r²SCAN, and a calculation can end in one that is up to 0.1 eV per atom above the lowest.", "r²SCAN puts Cu's and Ag's filled d levels too high, so such a compound's gap is typically 0.6 to 1.1 eV too narrow, and can close.", "With spin–orbit coupling a gap in r²SCAN is usually too narrow, so it needn't be nearer the real one than the gap without."], "caution": "The crystal's structure or ground state is in some doubt; see the notes after the results.", "values": {"filled_shells": {"Tl 6s": {"electrons_per_atom": 1.9, "centre_eV": -4.92, "lower_mark_eV": -6.4, "upper_mark_eV": -2.1}, "Tl 6p": {"electrons_per_atom": 0.9, "centre_eV": null, "lower_mark_eV": null, "upper_mark_eV": -1.2}, "Ce 5d": {"electrons_per_atom": 2.2, "centre_eV": null, "lower_mark_eV": null, "upper_mark_eV": -1.2}, "Ce 4f": {"electrons_per_atom": 1.1, "centre_eV": -1.19, "lower_mark_eV": -3.1, "upper_mark_eV": -0.4}, "Cu 3d": {"electrons_per_atom": 9.7, "centre_eV": -2.13, "lower_mark_eV": -3.8, "upper_mark_eV": -0.8}, "S 3p": {"electrons_per_atom": 4.7, "centre_eV": -3.04, "lower_mark_eV": -5.1, "upper_mark_eV": -0.8}}, "shares_within_0.3_eV_of_the_valence_band_top_percent": {"Cu 3d": 43, "S 3p": 42, "Ce 4f": 8, "Ce 5d": 2, "Tl 6p": 1, "Tl 6s": 1, "the rest": 2}, "shares_within_0.3_eV_of_the_conduction_band_bottom_percent": {"Ce 4f": 96, "S 3p": 1, "Ce 5d": 1, "Tl 6p": 1, "Cu 3d": 1, "the rest": 1}, "shares_of_the_highest_filled_state_percent": {"S 3p": 43, "Cu 3d": 42, "Ce 4f": 13, "the rest": 1}, "shares_of_the_lowest_empty_state_percent": {"Ce 4f": 98, "the rest": 1}}, "structure": {"cell": {"a": 14.388, "b": 3.964, "c": 7.675, "beta": 109.4}, "sites": [["Tl", "4i", 0.1403, 0, 0.5734], ["Ce", "2a", 0, 0, 0], ["Cu", "4i", 0.3186, 0, 0.0128], ["S", "4i", 0.2003, 0, 0.1669], ["S", "4i", 0.4746, 0, 0.2288]], "relaxed_in": "r²SCAN", "starting_structure": "a calculated one from the Alexandria database"}, "ground_state": {"method": "r²SCAN", "program": "our DFT code", "energy_above_hull_meV_per_atom": 0, "magnetic_order": "none"}, "notes_on_the_results": {"notes": ["Part of Tl 6p lies far down, among the s bands, which pull its lower mark down to −12.8 eV, and can pull its centre too, which comes out at −4.79 eV, so neither is given as a value.", "Part of Ce 5d lies far down, among the s bands, which pull its lower mark down to −12.6 eV, and can pull its centre too, which comes out at −4.28 eV, so neither is given as a value.", "The remaining notes are on the crystal's structure and ground state.", "Its Ce comes out tetravalent, with no moment, which is doubtful in a compound without N, O, F or Cl: in our tests Ce was trivalent in all 30 such compounds that had a gap and a measured structure, though most of their formulas ask for that. So the real crystal, if it exists, may have moments on Ce, and then a narrower gap or none, whatever the method's usual error."]}, "run_times": {"this_property": ["Our DFT code, r²SCAN single point with density of states (9 atoms, 256 k-points, 1,800-point k-mesh for the density of states): 47 s on 16 vCPUs (Intel Xeon)."]}}